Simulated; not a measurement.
{"formula": "TaNbFe2", "space_group": "P4/mmm", "property": "relaxed structure and formation energy", "method": {"name": "r²SCAN", "program": "dft", "known_error": "On magnetic metals in our tests, it missed measured formation enthalpies by 0.08 eV per atom and volumes by 2% on average. Its competing phases and elements may have used any of our builds. Put on one zero, their energies agreed within 0.13 meV per atom in nine of ten, but about one magnetic run in fifty ended in another state."}, "notes": ["A learned potential took the relaxation's first steps, and DFT finished it. No distortion of lower symmetry was looked for, except any that an order of spins or orbitals brings, so the crystal may be unstable against one.", "The values with spin–orbit coupling rest on a further run, with no atom moved and the spins started along c. All the others leave it out.", "The hull is built from a list of measured and predicted phases of these elements, in the same method. Most of those were relaxed by a learned potential and then loosely by DFT, which in a few left the potential's cell as it was.", "In our tests the cohesive energies of 22 transition metals missed by 0.4 eV per atom on average, and a compound carries its elements' errors in proportion.", "The states at the Fermi level are averaged over about 0.1 eV.", "The formation energy is relative to bcc Ta, bcc Nb and ferromagnetic bcc Fe.", "Our list of phases has no other structure of this formula, so none was compared.", "r²SCAN puts the magnetic metals Cr, Fe and Co too low in energy beside many of their compounds, so one that has been made can seem unstable, most of all where that element is among its competing phases. In our tests, the formation energies of CoSb, Co₂P, Zr₂Co, HfCo₂, FeGe, FeSi and Cr₃Si lay about 0.1 to 0.2 eV per atom above measured ones, but those of Pt's alloys with Cr or Fe (CrPt₃, FePt, FePt₃ and Fe₃Pt) lay about as far below.", "r²SCAN can give a metal moments that are too large, or that the real one lacks, and can choose the wrong order."], "values": {"formation_energy_eV_per_atom": 0.007, "energy_above_hull_meV_per_atom": 71, "cohesive_energy_eV_per_atom": 5.92, "band_gap_eV": 0.0, "states_at_fermi_level_per_eV_per_atom": 0.69, "unenhanced_sommerfeld_coefficient_mJ_per_K2_per_mol_of_atoms": 1.62, "density_g_per_cm3": 11.07, "volume_Å3_per_atom": 14.46, "magnetic_order": "ferromagnetic", "kind_of_order_is_decided_in_this_method": true, "net_moment_μB_per_formula_unit": 2.06, "formation_energy_with_spin_orbit_eV_per_atom": 0.0, "band_gap_with_spin_orbit_eV": 0.0, "states_at_fermi_level_with_spin_orbit_per_eV_per_atom": 0.72, "dimensions_of_bonding": 3, "is_polar": false, "nearest_neighbours_Å": {"Ta–Fe": 2.65, "Nb–Fe": 2.67}, "neighbours": {"Ta": "8 Fe at 2.65 Å, 4 Ta at 3.07 Å and 2 Nb at 3.07 Å", "Nb": "8 Fe at 2.67 Å, 4 Nb at 3.07 Å and 2 Ta at 3.07 Å", "Fe": "4 Ta at 2.65 Å, 4 Nb at 2.67 Å and 6 Fe (1 at 3.04, 4 at 3.07 and 1 at 3.11 Å)"}, "lowest_mixture_of_other_formulas": [{"formula": "Ta6Fe7", "space_group": "R-3m", "share_of_atoms": 0.542, "formation_energy_eV_per_atom": -0.094, "structure_is_from": "the Materials Project"}, {"formula": "Nb6Fe7", "space_group": "R-3m", "share_of_atoms": 0.387, "formation_energy_eV_per_atom": -0.033, "structure_is_from": "the Materials Project"}, {"formula": "Nb", "share_of_atoms": 0.071}], "energy_above_that_mixture_meV_per_atom": 71}, "structure": {"cell": {"a": 3.068, "c": 6.147}, "sites": [["Ta", "1a", 0, 0, 0], ["Nb", "1b", 0, 0, 0.5], ["Fe", "2h", 0.5, 0.5, 0.2473]], "relaxed_in": "r²SCAN", "before_relaxation": {"source": "a calculated one from the Alexandria database", "space_group": "P4/mmm", "cell": {"a": 3.063, "c": 6.167}, "sites": [["Ta", "1a", 0, 0, 0], ["Nb", "1b", 0, 0, 0.5], ["Fe", "2h", 0.5, 0.5, 0.2449]]}}, "run_times": {"relaxation_and_ground_state": ["The learned potential PET-OMat, first guess at the structure, which DFT may not use (4 atoms): 6 s on 4 vCPUs (AMD EPYC).", "r²SCAN single point, 4 runs (4 atoms, spin-polarised): from 13 s (144 k-points) to 23 s (512 k-points, light settings) on 4 vCPUs (Intel Xeon), summing to 73 s.", "r²SCAN relaxation (4 atoms, 648 k-points, spin-polarised, 7 steps): 15 s on 4 vCPUs (Intel Xeon).", "r²SCAN relaxation, 6 runs (spin-polarised): from 11 s (8 atoms, 350 k-points, 5 steps) to 18 s (8 atoms, 400 k-points, 7 steps) on 16 vCPUs, summing to 87 s.", "r²SCAN single point, 19 runs: from 5 s (4 atoms, 512 k-points, light settings) to 28 s (16 atoms, 128 k-points, spin-polarised, light settings) on 4 vCPUs (Intel Xeon), summing to 4.2 min.", "r²SCAN single point, 2 runs (8 atoms, 1,944 k-points, spin-polarised): 21 to 55 s each on 16 vCPUs (Intel Xeon).", "r²SCAN single point with band energies (4 atoms, 3,888 k-points, bands at 325 k-points, spin-polarised): 19 s on 16 vCPUs (Intel Xeon).", "r²SCAN single point with density of states (4 atoms, 2,744 k-points, spin-polarised): 11 s on 16 vCPUs (Intel Xeon).", "r²SCAN+SOC single point with density of states (4 atoms, 2,744 k-points): 22 s on 16 vCPUs (Intel Xeon).", "Together these used 81 vCPU-minutes."]}}